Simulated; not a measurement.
{"formula": "Mg2CdSe3", "space_group": "Cc", "property": "electronic permittivity and Born charges", "method": {"name": "HSE06 perturbation theory, with the ions held, on the structure from r²SCAN+rVV10", "program": "dft", "known_error": "In our tests of HSE06 on 19 crystals without moments, the electronic permittivity was typically 2% from the measured one, and at worst 35% too low."}, "notes": ["Those differ slightly, which adds to the error of any difference between the runs, and can by itself fail a check.", "The indices and the reflectance, at normal incidence, hold well below the gap and above the vibrations, and the polarisability is by Clausius and Mossotti's relation. A single permittivity is a mean over directions, and the single index and the reflectance follow from the mean electronic permittivity. The principal indices are listed lowest first, and the birefringence is their spread.", "Tensors have x along a and y in the plane of a and b, and a Born tensor is that of the atom at its site's listed position, with a row for each direction of the field. An element's sites are numbered in the structure's order.", "The structure's stability wasn't tested in HSE06.", "The remaining notes are on the crystal's structure and ground state.", "The gap in r²SCAN+rVV10 is typically 20 to 30% too narrow, by our tests."], "caution": "Some of these results are doubtful; see the notes after them.", "values": {"electronic_permittivity": 4.74, "refractive_index": 2.18, "principal_refractive_indices": [2.175, 2.176, 2.181], "birefringence": 0.006, "reflectance_below_the_gap": 0.137, "electronic_polarisability_Å3_per_formula_unit": 21.3, "electronic_permittivity_tensor": [[4.74, 0, 0.01], [0, 4.73, 0], [0.01, 0, 4.75]], "born_charges_e": [{"site": "Mg1", "mean": 1.92, "tensor": [[1.91, 0.14, 0.06], [-0.15, 1.93, -0.01], [0.07, 0.01, 1.9]]}, {"site": "Mg2", "mean": 1.92, "tensor": [[1.93, 0.12, -0.03], [-0.17, 1.92, -0.11], [-0.03, 0.12, 1.91]]}, {"site": "Cd", "mean": 2.12, "tensor": [[2.11, -0.01, -0.02], [-0.01, 2.11, -0.1], [-0.03, 0.11, 2.14]]}, {"site": "Se1", "mean": -2.01, "tensor": [[-1.98, 0.02, 0], [0.01, -1.99, -0.01], [0.01, 0, -2.07]]}, {"site": "Se2", "mean": -1.97, "tensor": [[-1.96, 0.04, 0.03], [0.01, -2.0, -0.04], [0.04, -0.02, -1.94]]}, {"site": "Se3", "mean": -1.97, "tensor": [[-2.01, 0.02, -0.03], [0, -1.97, -0.02], [-0.05, -0.01, -1.94]]}]}, "structure": {"cell": {"a": 7.327, "b": 12.691, "c": 7.33, "beta": 109.48}, "sites": [["Mg", "4a", 0, 0.0828, 0], ["Mg", "4a", 0.0017, 0.2488, 0.5], ["Cd", "4a", 0.0019, 0.415, 0.001], ["Se", "4a", 0.3707, 0.0874, 0.1184], ["Se", "4a", 0.373, 0.2552, 0.6287], ["Se", "4a", 0.385, 0.4168, 0.129]], "relaxed_in": "r²SCAN+rVV10", "starting_structure": "a calculated one from the Alexandria database"}, "ground_state": {"method": "r²SCAN+rVV10", "program": "dft", "energy_above_hull_meV_per_atom": 17, "magnetic_order": "none"}, "notes_on_the_results": {"notes": ["The field's k-mesh was a little too coarse. So HSE06's response is corrected by two thirds of the change that r²SCAN shows from that mesh to a converged one, since HSE06's electronic permittivity changed by about that share in our tests. Uncorrected, the mean electronic permittivity is 4.67."]}, "run_times": {"this_property": ["HSE06 single point (12 atoms, 20 k-points): 36 s on 16 vCPUs (AMD EPYC).", "HSE06 DFPT permittivity and Born charges with their ground state (12 atoms, 20 k-points): 11 min on 32 vCPUs (AMD EPYC).", "r²SCAN DFPT permittivity and Born charges with their ground state (12 atoms, 20 k-points): 89 s on 16 vCPUs (AMD EPYC).", "r²SCAN DFPT permittivity and Born charges with their ground state (12 atoms, 60 k-points, further k-points of its own for the field's response): 6.3 min on 4 vCPUs (Intel Xeon Platinum 8259CL).", "Together these used 6.9 vCPU-hours."]}}